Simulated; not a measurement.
{"series": "The ions of Al(allyl)Meₙ, in the gas", "what_changes": "the number of Me ligands, n", "about": "These values are gathered from the members' own records, and the series may have further members that aren't given here. A pair of members is compared in the methods that have both. The methods disagree on it if two put it in opposite orders, each by more than any stated margin, and it's otherwise too close to tell if one is within that margin. Signs are counted likewise. A percentage is null where the mean size is within the margin. Agreement between methods doesn't show that they're right.", "quantities": [{"quantity": "the vertical ionisation energy, in eV", "methods_and_checks": ["Single points in PySCF, in a triple-zeta basis with diffuse functions (quadruple zeta for CCSD(T)), on ωB97X-D3(BJ) structures, with a shared spin–orbit shift and, unless the value is vertical, zero-point energy. A member may never have been made. The check that follows covers only the members that are marked as within it. On 58 measured vertical ionisation energies of main-group molecules (all closed-shell, and mostly halides, hydrides and organics), ωB97M-V is off by a mean of 0.14 eV (1.3%), which passes the limit of 3% that was set beforehand, as do its trends."], "members": [{"member": "Al(allyl)", "ωB97M-V": 8.16, "PBE0-D3(BJ)": 8.01, "r²SCAN-D4": 7.89, "B2GP-PLYP-D3(BJ)": 8.04, "CCSD(T)": 8.15}, {"member": "Al(allyl)Me2", "ωB97M-V": 8.61, "PBE0-D3(BJ)": 8.47, "r²SCAN-D4": 8.4, "B2GP-PLYP-D3(BJ)": 8.59, "CCSD(T)": 8.69}], "agreement": {"margin": 0.05, "all methods": {"on_each_member's_sign": {"agree": 2, "disagree": 0}, "on_each_pair's_order": {"agree": 1, "disagree": 0}}, "PBE0-D3(BJ) against ωB97M-V": {"on_each_member's_sign": {"agree": 2, "disagree": 0}, "on_each_pair's_order": {"agree": 1, "disagree": 0}, "mean_difference": -0.145, "mean_absolute_difference_as_percent_of_the_mean_size": 1.7, "mean_absolute_difference_in_changes_between_members_as_percent_of_their_mean_size": 2.2}, "r²SCAN-D4 against ωB97M-V": {"on_each_member's_sign": {"agree": 2, "disagree": 0}, "on_each_pair's_order": {"agree": 1, "disagree": 0}, "mean_difference": -0.24, "mean_absolute_difference_as_percent_of_the_mean_size": 2.9, "mean_absolute_difference_in_changes_between_members_as_percent_of_their_mean_size": 13.3}, "B2GP-PLYP-D3(BJ) against ωB97M-V": {"on_each_member's_sign": {"agree": 2, "disagree": 0}, "on_each_pair's_order": {"agree": 1, "disagree": 0}, "mean_difference": -0.07, "mean_absolute_difference_as_percent_of_the_mean_size": 0.8, "mean_absolute_difference_in_changes_between_members_as_percent_of_their_mean_size": 22.2}, "CCSD(T) against ωB97M-V": {"on_each_member's_sign": {"agree": 2, "disagree": 0}, "on_each_pair's_order": {"agree": 1, "disagree": 0}, "mean_difference": 0.035, "mean_absolute_difference_as_percent_of_the_mean_size": 0.5, "mean_absolute_difference_in_changes_between_members_as_percent_of_their_mean_size": 20.0}}}, {"quantity": "the adiabatic ionisation energy, in eV", "methods_and_checks": ["Single points in PySCF, in a triple-zeta basis with diffuse functions (quadruple zeta for CCSD(T)), on ωB97X-D3(BJ) structures, with a shared spin–orbit shift and, unless the value is vertical, zero-point energy. A member may never have been made. Each ion has the lowest form that any start reached. Other isomers weren't searched for, and may lie lower. The check that follows covers only the members that are marked as within it. On 34 measured adiabatic ionisation energies of main-group molecules (mostly small hydrides, halides and alkyls, and none of Ga, In, Sn or Zn), ωB97M-V is off by a mean of 0.16 eV (1.6%), which passes the limit of 3% that was set beforehand, as do its trends."], "members": [{"member": "Al(allyl)", "note": "Al(allyl)⁺ has 2 stretched or broken Al–C bonds (2.87, 3.54 Å). So this value isn't comparable with an intact ion's.", "ωB97M-V": 7.52, "PBE0-D3(BJ)": 7.52, "r²SCAN-D4": 7.56, "B2GP-PLYP-D3(BJ)": 7.51, "CCSD(T)": 7.67}, {"member": "Al(allyl)Me2", "ωB97M-V": 7.76, "PBE0-D3(BJ)": 7.67, "r²SCAN-D4": 7.62, "B2GP-PLYP-D3(BJ)": 7.76, "CCSD(T)": 7.85}], "agreement": {"margin": 0.05, "all methods": {"on_each_member's_sign": {"agree": 2, "disagree": 0}, "on_each_pair's_order": {"agree": 1, "disagree": 0}}, "PBE0-D3(BJ) against ωB97M-V": {"on_each_member's_sign": {"agree": 2, "disagree": 0}, "on_each_pair's_order": {"agree": 1, "disagree": 0}, "mean_difference": -0.045, "mean_absolute_difference_as_percent_of_the_mean_size": 0.6, "mean_absolute_difference_in_changes_between_members_as_percent_of_their_mean_size": 37.5}, "r²SCAN-D4 against ωB97M-V": {"on_each_member's_sign": {"agree": 2, "disagree": 0}, "on_each_pair's_order": {"agree": 1, "disagree": 0}, "mean_difference": -0.05, "mean_absolute_difference_as_percent_of_the_mean_size": 1.2, "mean_absolute_difference_in_changes_between_members_as_percent_of_their_mean_size": 75.0}, "B2GP-PLYP-D3(BJ) against ωB97M-V": {"on_each_member's_sign": {"agree": 2, "disagree": 0}, "on_each_pair's_order": {"agree": 1, "disagree": 0}, "mean_difference": -0.005, "mean_absolute_difference_as_percent_of_the_mean_size": 0.1, "mean_absolute_difference_in_changes_between_members_as_percent_of_their_mean_size": 4.2}, "CCSD(T) against ωB97M-V": {"on_each_member's_sign": {"agree": 2, "disagree": 0}, "on_each_pair's_order": {"agree": 1, "disagree": 0}, "mean_difference": 0.12, "mean_absolute_difference_as_percent_of_the_mean_size": 1.6, "mean_absolute_difference_in_changes_between_members_as_percent_of_their_mean_size": 25.0}}}, {"quantity": "the peak of the total cross section for ionisation by electrons, in Å²", "methods_and_checks": ["The binary-encounter-Bethe (BEB) model, on PySCF's Hartree–Fock orbitals with its threshold moved to DFT's ionisation energy, or on G₀W₀'s levels from ωB97X-D3(BJ). Both have core potentials beyond Ne. On 13 measured peak cross sections of main-group molecules (etchants, CO2 and halides of Si, Ga, Ge and Sn), BEB on Hartree–Fock's levels is off by a mean of 1.54 Å² (20.6%), and it misses the limits that were set beforehand (20% in values, 50% in their differences, and 85% of those with the right sign). On those 13, BEB on G₀W₀'s levels is off by 22.7%, and misses the limits too. On 7 more (alcohols, oxides of nitrogen and C2H2), which are too few to judge, the two are off by 12.5% and 20.6%, or 16.1% and 19.5% with a rough value for SiMe4."], "members": [{"member": "Al(allyl)", "BEB on Hartree–Fock's levels": 11.2, "BEB on G₀W₀'s levels": 12.2}, {"member": "Al(allyl)Me2", "BEB on Hartree–Fock's levels": 16.4, "BEB on G₀W₀'s levels": 18.1}], "agreement": {"BEB on G₀W₀'s levels against BEB on Hartree–Fock's levels": {"on_each_member's_sign": {"agree": 2, "disagree": 0}, "on_each_pair's_order": {"agree": 1, "disagree": 0}, "mean_difference": 1.35, "mean_absolute_difference_as_percent_of_the_mean_size": 9.8, "mean_absolute_difference_in_changes_between_members_as_percent_of_their_mean_size": 13.5}}}, {"quantity": "the mean static electronic polarisability, in Å³", "methods_and_checks": ["ωB97M-V without its VV10 term, in PySCF, with all electrons in x2c-TZVPPall and diffuse functions. The polarisability is the electronic part alone, from the dipole in small static fields. The check that follows covers only the members that are marked as within it. On 16 measured polarisabilities (of hydrides, halides, three metallocenes and OsO4), ωB97M-V is off by a mean of 0.31 Å³ (3.6%), which passes the limit of 6% that was set beforehand, as do its trends."], "members": [{"member": "Al(allyl)", "ωB97M-V": 11.8}, {"member": "Al(allyl)Me2", "ωB97M-V": 13.5}]}]}